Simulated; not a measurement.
{"fragment": "CH3CHCH2", "formula": "C3H6", "face": "CoSi₂(111)", "about": "Part of a network of reactions for the thermal atomic layer deposition of CoSi2 on itself. The slab was cut from the crystal at rev-vdW-DF2's lattice (a = 5.349 Å), and is 10.7 Å thick, with its lowest 50% of atoms held and Si outermost. In rev-vdW-DF2 it had the lowest surface energy of 18 endings of 9 low-index faces that aren't polar, each in its smallest cell, at chemical potentials midway between those of the film's equilibria with its two neighbouring solids. In rev-vdW-DF2's tests of this slab with Cl, CO and an adatom, a finer k-mesh than the energies' moved an energy of adsorption by up to 0.02 eV (1.6%), a wider cell (where the site was the same) by 0.01 eV (1.2%), and more held layers by 0.09 eV (7.5%), where the percentages are of those energies' mean size.", "method": "Plane-wave PAW DFT. rev-vdW-DF2 made the structures and vibrations, from starts that learned potentials proposed, and r²SCAN+rVV10, optB88-vdW and RPBE are single points on those structures. optB88-vdW is close kin to rev-vdW-DF2, so their agreement shows little, and RPBE has no dispersion, so it binds large fragments too weakly. A star marks what is adsorbed. Each fragment is alone in its cell on a clean face, where a film that grows is crowded and rough. Energies are electronic, with no zero-point energy unless they say so. The slab is Co36Si72, with its lowest 54 atoms held, in a cell of 1.12 nm² by 27.5 Å, with a dipole correction. Its k-mesh is 2×2 shifted for structures and 3×3 shifted for energies, which are extrapolated from a Gaussian smearing of 0.2 eV. Each energy had a search for lower electronic states. rev-vdW-DF2's also tested for a magnet, and the other methods have spin only where it found one. Free molecules and solids were relaxed in rev-vdW-DF2 too, in cells and meshes of their own, and each method has one cutoff for them and the slab. Atoms count as bonded within 1.22 times the sum of their covalent radii plus 0.1 Å, and hollows of different stacking aren't told apart. Wavenumbers are with the slab held still, so by the reduced mass the stretch of a bond to one of its atoms is too low, by up to about half where that atom is much the lighter.", "search": "The learned potential PET-MAD relaxed 112 starts, which were made by docking it at random sites. It then tried 64 changes to the lowest. Another learned potential relaxed 144 more starts. DFT relaxed 5 of the proposed structures.", "known_errors": ["Against 9 binding energies of H, O and small molecules on Ru, Rh and Ir, derived from measurements, the mean absolute error was 0.33 eV (29% of the mean size) in rev-vdW-DF2, 0.49 (43%) in r²SCAN+rVV10, 0.33 (29%) in optB88-vdW and 0.29 (25%) in RPBE. In rev-vdW-DF2, all of them were too strong. RPBE's error is mostly that of NH₃ and two alkanes, which it binds too weakly or not at all. In rev-vdW-DF2, 7 differences between them of over 0.2 eV (0.61 on average) were 25% off, and 100% had the right sign. So rev-vdW-DF2 missed our pass mark (0.2 eV and 25%, with differences under 50% off and 85% right in sign). Trends between faces are barely tested. No measured case had a halogen, a precursor or a large ligand, or was on Mo or a compound.", "A random 75 early fragments were searched again, about three times as hard and from another seed. In rev-vdW-DF2 that found a state over 0.1 eV lower (3% of a mean formation energy) in 6 of them, by at most 0.8 eV. The larger ones among them had had about 50 to 65 starts on PET-MAD, where later ones have 112."], "first_starts_that_became_something_else_on_PET-MAD": {"CH3CHCH* + H*": 1}, "adsorption_energy_eV": {"reaction": "CH3CHCH2(g) → CH3CHCH2*", "rev-vdW-DF2": -0.65, "r²SCAN+rVV10": -0.95, "optB88-vdW": -0.53, "RPBE": 0.2, "range": "1.15 eV, 197% of their mean size (0.42 eV without RPBE)", "signs": "differ, but only by RPBE's"}, "formation_energy_eV": {"reaction": "3 CH4(g) → CH3CHCH2* + 3 H2(g)", "rev-vdW-DF2": 2.18, "r²SCAN+rVV10": 2.21, "optB88-vdW": 2.27, "RPBE": 3.24, "range": "1.06 eV, 43% of their mean size (0.09 eV without RPBE)", "signs": "agree"}, "desorption": {"about": "Whole, by detailed balance with an ideal gas, assuming that every collision sticks with no barrier, on 15 sites a nm². It may react sooner. The adsorbate's atoms vibrate harmonically on a rigid slab, with imaginary modes and those under 50 cm⁻¹ raised to that, which understates the entropy of what is loosely bound.", "°C": [200, 300, 400], "rev-vdW-DF2_zero_point_change_on_adsorbing_eV": 0.03, "free_energy_of_adsorption_at_10_Pa_eV": {"rev-vdW-DF2": [0.68, 0.95, 1.22], "r²SCAN+rVV10": [0.37, 0.64, 0.91]}, "log10_rate_constant_per_s": {"rev-vdW-DF2": [11.3, 12.4, 13.1], "r²SCAN+rVV10": [8.1, 9.7, 10.8], "range": [3.2, 2.7, 2.3]}, "unbound_at_this_structure_or_too_weakly_bound_for_a_rate_in": ["optB88-vdW", "RPBE"]}, "in_rev-vdW-DF2": {"bonded": "C to 1 Co and 1 Si (×2)", "bonds_to_the_slab_Å": {"C1–Co(s)": [2.1], "C1–Si(s)": [2.12], "C4–Co(s)": [2.12], "C4–Si(s)": [2.26]}, "own_bonds_Å": {"C1–H2": 1.1, "C1–H3": 1.11, "C1–C4": 1.5, "C4–H5": 1.11, "C4–C6": 1.52, "C6–H7": 1.1, "C6–H8": 1.1, "C6–H9": 1.1}, "bader_charge_e": -0.55, "bader_charges_e": {"C1": -0.46, "H2": 0.05, "H3": 0.05, "C4": -0.29, "H5": 0.03, "C6": 0.03, "H7": 0.02, "H8": 0.0, "H9": 0.01}, "work_function_eV": {"clean": 5.15, "with_it": 4.45}, "d_band_centre_of_the_bonded_atoms_when_clean_eV": -1.26, "largest_move_of_a_slab_atom_Å": 0.39, "wavenumbers_cm-1": "85 126 149 184 251 329 387 483 687 826 957 982 995 1058 1107 1165 1277 1360 1377 1410 1432 2879 2889 2920 2982 2995 3011", "poses_and_their_eV_above_it_on_the_structures_mesh": [["C to 1 Co and 1 Si; C to 1 Si", 0.0], ["C to 1 Co and 1 Si (×2)", 0.0], ["C to 1 Co and 1 Si; C to 1 Si", 0.06]], "structure_Å": "C1 0.00 0.00 1.59; H2 0.48 0.90 1.99; H3 0.44 -0.90 2.06; C4 -1.49 -0.04 1.67; H5 -1.81 -1.05 1.98; C6 -2.17 1.01 2.54; H7 -3.22 1.18 2.25; H8 -1.65 1.98 2.47; H9 -2.16 0.68 3.59; Co(s) -0.84 0.38 -0.29; Si(s) 1.15 -0.72 -0.04; Si(s) -2.81 -0.73 -0.03"}, "run_times": ["a search for a fragment's poses with the learned potential PET-MAD (117 atoms): 470 s on 16 vCPUs (AMD EPYC).", "relaxations with a learned potential, and not DFT (117 atoms): 35 s on one shared H100.", "rev-vdW-DF2 relaxation of a slab, 6 runs (108 to 117 atoms): 32 to 317 s each on 16 vCPUs (AMD EPYC).", "rev-vdW-DF2 single point on a slab, with a search for lower electronic states, 4 runs (108 to 117 atoms): 19 to 412 s each on 16 vCPUs (AMD EPYC).", "r²SCAN+rVV10 single point on a slab, with a search for lower electronic states, 2 runs (108 to 117 atoms): 115 to 273 s each on 16 vCPUs (AMD EPYC).", "optB88-vdW single point on a slab, with a search for lower electronic states, 2 runs (108 to 117 atoms): 45 to 63 s each on 16 vCPUs (AMD EPYC).", "RPBE single point on a slab, with a search for lower electronic states, 2 runs (108 to 117 atoms): 34 to 54 s each on 16 vCPUs (AMD EPYC).", "rev-vdW-DF2 force constants of an adsorbate by finite differences in the DFT code, 2 runs (117 atoms): 426 to 533 s each on 16 vCPUs (AMD EPYC)."]}